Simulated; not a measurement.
{"formula": "C14H14BrNO5", "space_group": "P2_1", "property": "point defect", "of": {"defect": "H vacancy", "site": ["H", "2a", 0.2276, 0.4038, 0.5221]}, "method": {"name": "r²SCAN+rVV10 supercell at one k-point, searched from several starting structures in PBEsol, corrected for its size, and set against HSE06's band edges", "program": "VASP 6.6.1, with our DFT code for the band edges and the permittivity, and pydefect 0.10.1 for the correction"}, "caution": "Some of these results are doubtful; see the notes after them.", "structure": {"cell": {"a": 9.898, "b": 6.979, "c": 11.004, "beta": 116.38}, "sites": [["C", "2a", 0.0278, 0.0076, 0.2161], ["C", "2a", 0.0193, 0.5814, 0.5938], ["C", "2a", 0.0477, 0.5, 0.0549], ["C", "2a", 0.1031, 0.9866, 0.0381], ["C", "2a", 0.1238, 0.5135, 0.8762], ["C", "2a", 0.1411, 0.9925, 0.1754], ["C", "2a", 0.1611, 0.513, 0.0141], ["C", "2a", 0.1722, 0.6537, 0.6938], ["C", "2a", 0.2383, 0.5276, 0.8217], ["C", "2a", 0.2776, 0.3315, 0.7823], ["C", "2a", 0.2804, 0.6722, 0.6302], ["C", "2a", 0.326, 0.4769, 0.5997], ["C", "2a", 0.3957, 0.3448, 0.7239], ["C", "2a", 0.4278, 0.1506, 0.6805], ["H", "2a", 0.1506, 0.7959, 0.7241], ["H", "2a", 0.1904, 0.9706, 0.0053], ["H", "2a", 0.1776, 0.2586, 0.7071], ["H", "2a", 0.2286, 0.7579, 0.5379], ["H", "2a", 0.2581, 0.9839, 0.2498], ["H", "2a", 0.2276, 0.4038, 0.5221], ["H", "2a", 0.278, 0.5251, 0.0879], ["H", "2a", 0.3403, 0.596, 0.8974], ["H", "2a", 0.3243, 0.0851, 0.6056], ["H", "2a", 0.3797, 0.7506, 0.7015], ["H", "2a", 0.4086, 0.4915, 0.5594], ["H", "2a", 0.4733, 0.0349, 0.1388], ["H", "2a", 0.48, 0.054, 0.7668], ["H", "2a", 0.5063, 0.1707, 0.6364], ["O", "2a", 0.0289, 0.0838, 0.5281], ["O", "2a", 0.0733, 0.0118, 0.3549], ["O", "2a", 0.3116, 0.0267, 0.8759], ["O", "2a", 0.4143, 0.2624, 0.0141], ["O", "2a", 0.4641, 0.913, 0.177], ["N", "2a", 0.3374, 0.1973, 0.8999], ["Br", "2a", 0.0993, 0.5059, 0.2432]], "relaxed_in": "r²SCAN+rVV10", "starting_structure": "a measured one from the Crystallography Open Database"}, "values": {"stable_charges": null, "transition_levels": null, "formation_energy_with_fermi_level_at_valence_band_top_eV": null, "formation_energy_with_fermi_level_in_mid_gap_eV": null}, "ground_state": {"method": "r²SCAN+rVV10", "program": "our DFT code", "energy_above_hull_meV_per_atom": 320, "magnetic_order": "none"}, "notes_on_the_results": {"notes": ["Charges from +3 to −1 were calculated, in a supercell of 140 atoms whose images lie 11.1 Å apart. There, at one mean-value k-point, away from Γ, VASP relaxed ten defect structures with PBEsol, and then, with r²SCAN+rVV10, the best at each charge that the defect held. A relaxation stops, often at its first step in the second functional, once it is predicted to gain under 4 meV more in the first or 8 meV in the second, and that gain is counted. One that runs out of steps may have up to 50 meV left. The size correction (after Kumagai and Oba) uses a static permittivity of 2.8 to 3.6 by axis. Of two sites it is on the one that is lowest at a charge of +1, by 0.46 eV in PBEsol. Its other charges were started only there, and on another site its levels may differ. Of the 14 sites that H has, only three were calculated.", "The band edges are HSE06's, by our DFT code, 2.9 eV apart. Aligned by the mean electrostatic potential, HSE06's valence-band top lies 0.37 eV below r²SCAN+rVV10's, and its conduction-band bottom 0.57 eV above r²SCAN+rVV10's, whose gap is 1.98 eV with the supercell's settings. Unless it is said below, a deep level stays put while those edges move, so its depth changes by that edge's shift.", "The defect's levels aren't settled, since at a charge of +3 the whole cell rearranged. Started from the same rearrangement, the perfect supercell gains nothing that matters in PBEsol, so the rearrangement is the defect's own, and reaches too far for this cell.", "The study goes on without counting those runs of the defect, so none of the numbers below is settled. That leaves no calculated state at a charge of +3, though one there may be stable. It may lie far lower, so any formation energy below may be far too high, and any charge beyond those that were calculated is a guess. As the Fermi level rises through the gap, the defect's charge goes from +1 to 0. (+1/0) lies 0.31 eV above the valence-band top and 2.62 eV below the conduction-band bottom.", "At a charge of +1, its nearest C (at first 1.09 Å away) moves about 0.75 Å outwards, and one C and one O have formed a bond of 1.52 Å. At a charge of 0, with one unpaired electron and 68% of the atoms' spin on one C, its nearest C (at first 1.09 Å away) moves about 0.2 Å outwards.", "Formation energy, not settled: 1.67 eV with the Fermi level in mid-gap (1.36 eV at the valence-band top and 1.67 eV at the conduction-band bottom), with a chemical potential, counted from the element at 0 K, of −0.37 eV for H, in equilibrium with Br₂ gas at 1000 K and 1 bar, N₂ gas at 1000 K and 1 bar and solid NH₄Br from the Materials Project. By these energies the crystal can't form from Br₂, H₂, N₂ and O₂ at 1000 K and 1 bar (−1.08 eV for Br, −0.71 eV for H, −1.03 eV for N and −1.10 eV for O), so, of the growths that its competing phases allow, the one that needs the least of those gases is taken, whether or not it is the best. These energies put the crystal 320 meV per atom above its competing phases of other formulas, so it is taken as level with them, which narrows the chemical potentials' range or fixes them.", "At a charge of +1 the defect can capture an electron from the conduction-band bottom, which frees 2.62 eV. Its luminescence isn't settled, since with the atoms held the charge of 0 didn't stay on the defect, so these numbers are only for information. The atoms then move, by 6.3 amu^½ Å in mass-weighted distance, and give 1.30 eV to phonons, so the emission peaks at 1.32 eV. Of that relaxation, 0.06 eV is the correction for the cell's size, mostly for the ions' polarisation beyond it. The motion and its forces are only those within the cell. By the forces that set off that motion, the phonons' mean energy is 78 meV, and so the Huang–Rhys factor is 17. That makes the band 0.75 eV wide at half its height in the cold, and 0.79 eV at 300 K. The two states' parabolas cross 0.34 eV up, which is the classical barrier to capture without light. Any error in HSE06's gap passes into these energies.", "At a charge of +3 at least one starting structure didn't settle, or rearranged the whole cell, and is left out. It didn't settle on every site, so a lower one may have been missed.", "The remaining notes are on the crystal's structure and ground state.", "In our tests on crystals of molecules, so narrow a gap in r²SCAN+rVV10 was typically 25 to 40% narrower than HSE06's, which may itself be too narrow."], "on_the_method": {"known_error": "This sort of defect wasn't checked systematically, but donors' levels deeper than 0.1 eV were 0.4 eV from measured ones on average, and anion vacancies' 0.6 eV; formation energies were 0.5 eV off for Schottky and Frenkel pairs, nearly all in halides, and a like calculation of neutral oxygen vacancies was 0.8 eV off."}}, "run_times": {"this_property": ["Our DFT code, r²SCAN single point, 2 runs (70 atoms): 9 s (18 k-points) and 46 s (60 k-points) on 16 vCPUs.", "Our DFT code, r²SCAN single point with band energies, 3 runs (70 atoms): from 22 s (45 k-points, bands at 4 k-points) to 40 s (18 k-points, bands at 23 k-points) on 16 vCPUs, summing to 92 s.", "Our DFT code, HSE06 single point with band energies (70 atoms, 18 k-points, bands at 2 k-points): 4.7 min on 32 vCPUs (Intel Xeon).", "Our DFT code, r²SCAN DFPT Γ-point phonons, permittivity and Born charges with their ground state (70 atoms, 24 k-points, further k-points of its own for the field's response): 4.3 min on 16 vCPUs (AMD EPYC).", "pydefect, finite-size charge corrections, 10 runs: 2 to 3 s each on 4 vCPUs, summing to 21 s.", "Its runs, timed or not, include those on the perfect crystal, and any on an element, but not those behind its hull of competing phases."]}}